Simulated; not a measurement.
{"formula": "DyNiGe", "space_group": "Pnma", "property": "optical response and colour of a metal", "method": {"name": "r²SCAN", "program": "our DFT code", "known_error": "In our tests on 21 metals, its reflectance near 633 nm missed the measured one by 4 percentage points in the median, but by 19 to 28 in copper, TiN and AuAl₂, and in an earlier test by 38 in VN."}, "notes": ["The spectrum is that of independent particles, without local fields or spin–orbit coupling. The free electrons' damping isn't calculated, but taken as 0.1 eV. The transitions between bands are smeared by 0.1 eV, and their lifetimes, which would smooth peaks and dips, are left out.", "A reflectance is a flat surface's at normal incidence, and the colour is that of its mirror reflection in daylight. They and ε are means over polarisations. The film is free-standing and has that mean ε, and the sunlight is AM1.5G. The sphere is far smaller than the wavelength, and a value for a range is a mean over photon energy.", "The 4f electrons of Dy are held in the core, so every transition from or to them is missing.", "The lowest plasmon is taken as the first energy at which ε₁ rises through zero with an ε₂ under 2, or under 5 if that zero is sharp. The strongest peak of energy loss can lie far higher. Over 8 eV ε₁ often grazes zero, so the plasmon can be many eV wide, and another zero could have counted. Its energy hasn't been tested against measurement.", "The remaining notes are on the crystal's structure and ground state.", "Dy is calculated as trivalent, with its 4f electrons held in the core, so their moment and levels are left out. Its PAW file is pslibrary's, regenerated with an added f projector that was set by agreement with VASP."], "caution": "The crystal's structure or ground state is in some doubt; see the notes after the results.", "values": {"unscreened_plasma_energy_of_free_electrons_eV": 3.56, "least_unscreened_plasma_energy_over_polarisations_eV": 3.15, "polarisation_of_plasmon_and_onset": "along b", "lowest_plasmon_eV": 16.05, "interband_onset_eV": null, "reflectance_percent": {"450 nm": 40, "550 nm": 43, "633 nm": 46, "650 nm": 47}, "permittivity_at_633_nm": {"ε1": 2.7, "ε2": 15}, "interband_ε2": {"0.5 eV": 35, "0.75 eV": 18, "1 eV": 14, "1.25 eV": 19, "1.5 eV": 18, "2 eV": 14, "3 eV": 12, "5 eV": 9.2}, "colour_CIELAB": {"L*": 72, "a*": 2, "b*": 3, "C*": 4}, "sunlight_absorbed_by_an_opaque_piece_percent": 51, "daylight_through_a_10_nm_film_percent": 33, "width_of_hyperbolic_range_eV": 0.0, "absorption_of_a_small_sphere_in_water_um2_per_um3": {"400 to 700 nm": 15, "700 to 1350 nm": 7.1}, "mean_interband_ε2_from_800_to_2500_nm": 19}, "structure": {"cell": {"a": 6.907, "b": 4.204, "c": 7.219}, "sites": [["Dy", "4c", 0.0084, 0.25, 0.2072], ["Ni", "4c", 0.3086, 0.25, 0.9189], ["Ge", "4c", 0.1975, 0.25, 0.5891]], "relaxed_in": "r²SCAN", "starting_structure": "a calculated one from the Materials Project"}, "ground_state": {"method": "r²SCAN", "program": "our DFT code", "energy_above_hull_meV_per_atom": 0, "magnetic_order_without_4f_moments": "none"}, "notes_on_the_results": {"notes": ["The free electrons' plasma energy is 3.56 eV (3.1 along a, 4.2 along b and 3.2 along c). The plasmon is given for light polarised along b, where the crystal conducts best. That polarisation's ε₁ first rises through zero at 1.24 eV, but with an ε₂ of 12 that is too damped to count as a plasmon. The lowest zero that is sharp, or has little loss, is the plasmon at 16.05 eV.", "Up to 8 eV, the mean ε₂ of the transitions between bands has a local peak of 19 at 1.4 eV. For light polarised along b, the ε₂ of the transitions between bands is already over 1 at 0.3 eV, the lowest energy that is looked at, so no onset is given. A clear window, in which it stays under 1 just above the plasmon, is looked for only where the plasmon lies under 5 eV.", "At 633 nm, by axis, ε is −1.9 + 16i along a, 3.9 + 11i along b and 6.0 + 18i along c. Depending on the polarisation, it reflects 52% along a, 39% along b and 48% along c, a contrast of 13 points.", "The absorption of a small sphere of it in water has no strong, clear peak between 0.5 and 5 eV, but rises to 50 μm² per μm³ by 5 eV. The sphere's plasmon needs ε₁ near −3.5 and a small ε₂.", "From 4.56 eV to 5.83 eV, ε₁ is negative for one polarisation and positive for another, and that is the widest of several such stretches. But to count as hyperbolic it has to be larger in size than ε₂ in both, and no such range is 0.05 eV wide. Within that stretch it comes nearest at 5.04 eV, where ε is −0.98 + 8.5i along a, 1.3 + 9.7i along b and 0.27 + 9.1i along c.", "The remaining notes are on the crystal's structure and ground state.", "Learned potentials relaxed some other structures of this formula and put them higher, and DFT didn't calculate them, so one may still be lower."]}, "run_times": {"this_property": ["Our DFT code, r²SCAN single point with independent-particle optics (12 atoms, 300 k-points, 102 empty bands): 43 min on 4 vCPUs (AMD EPYC)."]}}